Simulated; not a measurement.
{"formula": "KVS2", "space_group": "C2/c", "property": "band gap", "method": {"name": "HSE06, without phonons or spin–orbit coupling", "program": "dft", "known_error": "In our tests on 44 magnetic insulators of 3d metals, HSE06 missed the measured gap, mostly an edge of absorption, by 0.7 eV on average, and was usually too wide."}, "notes": ["Whether the gap is direct is judged in the zone of the magnetic cell, which is twice as large as the crystal's primitive cell and folds its bands.", "HSE06 can open a false gap in a magnetic chalcogenide, pnictide or intermetallic compound of V, Cr, Fe, Co or Ni that is really a metal, or make a real gap far too wide: in one of our tests three times the measured one.", "The remaining notes are on the crystal's structure and ground state.", "r²SCAN+rVV10 can choose the wrong magnetic order, or give one to a crystal that really has none."], "values": {"band_gap_eV": 1.95, "gap_type": "indirect, but nearly direct", "least_direct_gap_eV": 1.96}, "structure": {"cell": {"a": 12.747, "b": 5.666, "c": 12.885, "beta": 119.28}, "sites": [["K", "8f", 0.1845, 0.113, 0.1045], ["V", "4e", 0, 0.3647, 0.25], ["V", "4e", 0, 0.8798, 0.25], ["S", "8f", 0.036, 0.372, 0.6381], ["S", "8f", 0.1583, 0.1175, 0.3532]], "relaxed_in": "r²SCAN+rVV10", "starting_structure": "a calculated one, made by putting other elements into a structure from the Materials Project or the Crystallography Open Database and relaxing it with the learned potential PET-OMat"}, "ground_state": {"method": "r²SCAN+rVV10", "program": "dft", "energy_above_hull_meV_per_atom": 91, "band_gap_eV": 0.64, "magnetic_order": "antiferromagnetic"}, "notes_on_the_results": {"notes": ["The remaining notes are on the crystal's structure and ground state.", "The crystal's relaxation began in space group Fddd with 16 atoms in the primitive cell, and didn't keep that symmetry.", "Another structure of this formula, one built by analogy with a form of KCrS₂, in space group R-3m, lies 56 meV per atom below the crystal."]}, "run_times": {"this_property": ["HSE06 single point with band energies (32 atoms, 12 k-points, bands at 6 k-points, spin-polarised): 95 s on 32 vCPUs (Intel Xeon)."]}}